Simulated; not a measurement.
{"formula": "Sr2Fe2O5", "space_group": "Ima2", "property": "Bader charges", "method": {"name": "r²SCAN+U (U = 2.5 eV on Fe), with Bader's analysis of the density", "program": "our DFT code", "known_error": "In our tests on over 100 crystals, our DFT code's and VASP's mean charges of an element differed by 0.01 e in the median, and by about 0.3 e at most, in perchlorates, where our DFT code's match a calculation with all the electrons."}, "notes": ["Sites are numbered by element in the order of the structure's list, and are given only where an element's atoms differ by 0.05 e or more.", "A Bader charge is not an oxidation state: in a salt it's usually smaller, and in an alloy it also counts how the atoms share the space.", "Our own script averages the atoms' charges, and gives any maximum of the density on a bond between two like atoms of a non-metal or metalloid to those atoms.", "The remaining notes are on the crystal's structure and ground state.", "In our tests on oxides, the gap in r²SCAN with a U missed measured ones by 0.5 eV on average, and was about as often too wide as too narrow.", "r²SCAN+U can choose the wrong magnetic order, or give one to a crystal that really has none."], "structure": {"cell": {"a": 15.473, "b": 5.708, "c": 5.543}, "sites": [["Sr", "8c", 0.1087, 0.017, 0], ["Fe", "4a", 0, 0, 0.4953], ["Fe", "4b", 0.25, 0.5683, 0.0356], ["O", "4b", 0.25, 0.6408, 0.3698], ["O", "8c", 0.0086, 0.7474, 0.2468], ["O", "8c", 0.1397, 0.0514, 0.4808]], "relaxed_in": "r²SCAN+U (U = 2.5 eV on Fe)", "starting_structure": "a calculated one from the Materials Project"}, "values": {"mean_charges_e": {"Sr": 1.6, "Fe": 1.8, "O": -1.36}, "charges_of_unlike_sites_e": {"Fe1": 1.87, "Fe2": 1.73}, "mean_basin_volumes_Å3": {"Sr": 16.1, "Fe": 9.1, "O": 14.4}}, "ground_state": {"method": "r²SCAN+U", "program": "our DFT code", "energy_above_hull_meV_per_atom": 0, "magnetic_order": "antiferromagnetic"}, "run_times": {"this_property": ["Our DFT code, r²SCAN+U single point with Bader charges (36 atoms, 80 k-points, spin-polarised): 86 s on 16 vCPUs (AMD EPYC)."]}}